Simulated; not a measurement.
{"formula": "Pb3ZrTi2O9", "space_group": "Pmm2", "property": "lattice thermal conductivity", "of": {"temperature_K": 600}, "method": {"name": "the phonons' Boltzmann equation by relaxation times, with three-phonon and isotope scattering, and wave-like tunnelling between branches, on forces from r²SCAN", "program": "The DFT code and phono3py 4.13, with our own scripts for the force constants", "known_error": "In our tests near 300 K, some in PBEsol, crystals that were too anharmonic for this method or had imaginary modes came out at 0.3 to 4 times the measured value."}, "notes": ["Zr and Ti are ordered here on sites with like surroundings, over which a real sample may mix them at random. The conductivity is the ordered model's. Scattering by disorder is left out, so the disordered alloy's may be several times lower, above all where it mixes unlike masses.", "An element's sites are numbered in the order in which the structure lists them.", "Wavevectors q are in the reciprocal axes of the conventional cell.", "The vibrations are calculated without spin–orbit coupling, which can shift them with such heavy atoms.", "The remaining notes are on the crystal's structure and ground state.", "The gap in r²SCAN is typically 20 to 30% too narrow, by our tests."], "caution": "Some of these results are doubtful; see the notes after them.", "structure": {"cell": {"a": 3.965, "b": 11.792, "c": 4.367}, "sites": [["Pb", "1a", 0, 0, 0], ["Pb", "2g", 0, 0.3251, 0.0011], ["Zr", "1d", 0.5, 0.5, 0.5586], ["Ti", "2h", 0.5, 0.1622, 0.5511], ["O", "1b", 0, 0.5, 0.6613], ["O", "1c", 0.5, 0, 0.6529], ["O", "1d", 0.5, 0.5, 0.1114], ["O", "2g", 0, 0.1625, 0.6438], ["O", "2h", 0.5, 0.163, 0.1517], ["O", "2h", 0.5, 0.3231, 0.6486]], "relaxed_in": "r²SCAN", "starting_structure": "a calculated one from the Materials Project"}, "values": {"conductivity_W_per_m_K": null}, "ground_state": {"method": "r²SCAN", "program": "dft", "energy_above_hull_meV_per_atom": 23, "magnetic_order": "none"}, "notes_on_the_results": {"notes": ["The conductivity isn't settled, since the fitted force constants give imaginary phonons, among them a long sound wave of 4i cm⁻¹ at q = (1/13, 0, 1/11) (in the Brillouin zone of Pmm2), with 66% of its kinetic energy on Pb (44% on Pb2 and 22% on Pb1), 15% on O and 10% on Ti, which may be the fit's error or a real instability.", "With the imaginary modes simply left out, phono3py gives 1.6 W/(m K) at 600 K, as a mean over directions, with principal values from 1.2 to 1.8. That is by relaxation times and tunnelling, and without four-phonon scattering. It may be far off, and counts as no value. In our test in DFT, five real crystals with modes of up to 110i cm⁻¹ came out at 0.3 to 1.9 times their measured conductivities.", "A separate calculation of its harmonic spectrum, by frozen waves, found no imaginary mode at its own wavevectors."]}, "run_times": {"this_property": ["Drawing of randomly displaced supercells: 1 s on 4 vCPUs (Intel Xeon).", "r²SCAN single point, 32 runs: from 10 s (75 atoms, 4 k-points) to 32 s (75 atoms, 2×2×2 k-mesh) on 16 vCPUs (AMD EPYC), summing to 7.1 min.", "r²SCAN single point, 64 runs: from 14 s (45 atoms, 3 k-points) to 31 s (75 atoms, 3 k-points) on 4 vCPUs (AMD EPYC), summing to 25 min.", "r²SCAN DFPT permittivity and Born charges with their ground state (15 atoms, 72 k-points, further k-points of its own for the field's response): 16 s on 16 vCPUs (AMD EPYC).", "phono3py, harmonic phonons, after a fit of force constants to given forces (15 atoms, 715 q-points): 67 s on 16 vCPUs (Intel Xeon).", "phono3py, phonon Boltzmann transport by relaxation times with three-phonon scattering, after a fit of force constants to given forces (15 atoms, 715 q-points): 3.5 min on 16 vCPUs (Intel Xeon).", "Together these used 4.9 vCPU-hours."]}}